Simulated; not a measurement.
{"formula": "CdSe", "space_group": "P6_3mc", "property": "a dopant's or impurity's charge states, levels and formation energy", "of": {"defect": "interstitial Mg"}, "series": ["Guests between the atoms in CdSe (P6_3mc)", "Mg between the atoms in different crystals"], "results": {"r²SCAN+rVV10": {"method": {"name": "r²SCAN+rVV10 supercell at one k-point, searched from several starting structures in PBEsol, corrected for its size, and set against HSE06's band edges, with the energies of the states that are stable or nearly so from a larger supercell of 96 atoms at four k-points", "program": "VASP 6.6.1 for the supercells and the alignment of the band edges, and our DFT code for the host's permittivities, gap in HSE06 and competing phases, with our own scripts for the search, the relaxations and the size correction", "known_error": "As it's run here, against 10 measured levels of interstitials (all in Si or Ge), this method was 0.08 eV off on average, or 7% of the gap (18% at worst), where guessing mid-gap is 27% off. Any that it didn't find in the gap (2) count as at its edge. That passed our mark. The tests of the method as it's run here weren't blind: the calculation, and our rules for which values count, were refined after results on those cases had been seen, though nothing was fitted to them. Formation energies were checked only for 8 interstitial 3d metals in Si, and were 0.43 eV (16%) from measured ones on average, and mostly too low.", "formation_energies": "They are VASP's, all lowered by 0.04 eV, which is our DFT code's difference from it on single points at a charge of +2, each with its own elements. That is because VASP's PAW files here are lighter."}, "values": {"host_band_gap_in_HSE06_eV": 1.58, "stable_charges": [2, 1, 0], "further_charges_may_be_stable": true, "transition_levels": [{"charges": "+2/+1", "rests_on": "a hydrogen-like model with r²SCAN's band mass", "above_valence_band_eV": 1.52, "below_conduction_band_eV": 0.07, "kind": "shallow donor"}, {"charges": "+1/0", "rests_on": "a hydrogen-like model with r²SCAN's band mass", "above_valence_band_eV": 1.57, "below_conduction_band_eV": 0.02, "kind": "shallow donor"}], "formation_energy_with_fermi_level_at_valence_band_top_eV": {"+2": -1.09, "+1": 0.42, "0": 1.99}, "formation_energy_with_fermi_level_in_mid_gap_eV": 0.49, "growth_for_these_energies": {"favours_the_defect": "most", "chemical_potentials_from_elements_at_0_K_eV": {"Mg": -1.49}, "in_equilibrium_with": ["elemental Cd", "solid MgSe from the Materials Project"]}}, "bader_charges": {"method": "Bader's partition of r²SCAN+rVV10's density in our DFT code, on VASP's structures and spins, in units of e. They are usually much smaller than formal charges.", "by_the_cell's_charge": {"+2": {"guest": 1.68, "nearest_neighbours": [{"element": "Cd", "count": 3, "mean_charge": 0.79, "in_the_perfect_crystal": 0.82}, {"element": "Se", "count": 6, "mean_charge": -0.95, "in_the_perfect_crystal": -0.82}]}}}, "second_code": {"method": "Our DFT code repeated the stable states in r²SCAN+rVV10 as single points on VASP's structures and spins, with its own PAW files and its own energies of the elements. It then searched each for a lower electronic state, with the spin free and the atoms held. The structures, the band edges, any change in a larger supercell and any hydrogen-like estimate are taken from the first calculation, so those aren't checked.", "formation_energy_from_the_elements_in_mid_gap": {"VASP_eV": -0.96, "dft_eV": -1.0, "difference_as_percent": -4.5}, "search_by_charge": {"+2": "It found no state more than 0.05 eV lower."}}}, "HSE06": {"method": {"name": "HSE06 supercell at one k-point, with the atoms relaxed from where r²SCAN+rVV10 left them after a search in PBEsol, and corrected for its size, with r²SCAN+rVV10's changes of energy in a larger supercell of 96 atoms at four k-points", "program": "Our DFT code, after the semilocal runs in VASP 6.6.1, with our own scripts for the search, the relaxations and the size correction", "known_error": "As it's run here, against 9 measured levels of interstitials (all in Si or Ge), this method was 0.13 eV off on average, or 12% of the gap (28% at worst), where guessing mid-gap is 26% off. Any that it didn't find in the gap (2) count as at its edge. That missed our pass mark, since it lacked over a fifth of the levels. It gave no value for 1 more. The tests of the method as it's run here weren't blind: the calculation, and our rules for which values count, were refined after results on those cases had been seen, though nothing was fitted to them."}, "values": {"host_band_gap_eV": 1.58, "stable_charges": [2, 1, 0], "further_charges_may_be_stable": true, "transition_levels": [{"charges": "+2/+1", "rests_on": "a hydrogen-like model with r²SCAN's band mass", "above_valence_band_eV": 1.52, "below_conduction_band_eV": 0.07, "kind": "shallow donor"}, {"charges": "+1/0", "rests_on": "a hydrogen-like model with r²SCAN's band mass", "above_valence_band_eV": 1.57, "below_conduction_band_eV": 0.02, "kind": "shallow donor"}]}}, "DD-RSH-CAM": {"method": {"name": "DD-RSH-CAM supercell at one k-point, with the atoms relaxed from where r²SCAN+rVV10 left them after a search in PBEsol, and corrected for its size, with r²SCAN+rVV10's changes of energy in a larger supercell of 96 atoms at four k-points", "program": "Our DFT code, after the semilocal runs in VASP 6.6.1, with our own scripts for the search, the relaxations and the size correction", "known_error": "As it's run here, against 9 measured levels of interstitials (all in Si or Ge), this method was 0.23 eV off on average, or 20% of the gap (54% at worst), and mostly too high, where guessing mid-gap is 26% off. Any that it didn't find in the gap (2) count as at its edge. That missed our pass mark, since it lacked over a fifth of the levels. It gave no value for 1 more. The tests of the method as it's run here weren't blind: the calculation, and our rules for which values count, were refined after results on those cases had been seen, though nothing was fitted to them."}, "values": {"host_band_gap_eV": 2.1, "stable_charges": [2, 1, 0], "further_charges_may_be_stable": true, "transition_levels": [{"charges": "+2/+1", "rests_on": "a hydrogen-like model with r²SCAN's band mass", "above_valence_band_eV": 2.04, "below_conduction_band_eV": 0.07, "kind": "shallow donor"}, {"charges": "+1/0", "rests_on": "a hydrogen-like model with r²SCAN's band mass", "above_valence_band_eV": 2.09, "below_conduction_band_eV": 0.02, "kind": "shallow donor"}]}}}, "agreement": "The functionals r²SCAN+rVV10, HSE06 and DD-RSH-CAM agree that this defect can turn positive (a donor level), and that it is stable at a charge of +2, +1 and 0. A level counts here however deep it is, and needn't dope the crystal. Further charges may be stable in each. Of the levels that can be compared, (+2/+1) differs most: r²SCAN+rVV10, HSE06 and DD-RSH-CAM make it shallow by the same hydrogen-like model, and differ by 1% of the gap. These results aren't independent: the hybrids start from r²SCAN+rVV10's structures and spins, or from each other's, and try no other charge, and r²SCAN+rVV10 takes HSE06's band edges.", "formation_energy_from_the_elements_in_mid_gap": {"about": "The guest comes from its element at 0 K, and any atom that it replaces returns to its own, so no compound limits their chemical potentials. The Fermi level is in the middle of HSE06's gap, and each method has its own lowest charge there. The elements have r²SCAN's structures and magnetic orders in each method, but for weak moments and moves worth under 0.05 eV, and any change that r²SCAN found in a larger supercell is added in each. Unless it's noted otherwise, the r²SCAN and rev-vdW-DF2 values are VASP's, shifted by our DFT code's difference from it on single points in r²SCAN. The HSE06 value comes from the same code and supercells as its levels, with no dispersion forces. The rev-vdW-DF2 value comes from single points in VASP on r²SCAN's structures and spins, at each charge within 0.5 eV of the lowest in r²SCAN. HSE06's and rev-vdW-DF2's formation energies haven't been checked against measurements.", "r²SCAN+rVV10": {"program": "VASP, shifted towards our DFT code", "charge": 2, "energy_eV": -1.0}, "HSE06": {"program": "our DFT code", "charge": 2, "energy_eV": -0.86, "by_charge_with_fermi_level_at_valence_band_top_eV": {"+2": -2.44}}, "rev-vdW-DF2": {"program": "VASP, shifted towards our DFT code", "charge": 2, "energy_eV": -0.97}, "agreement": {"on_the_sign": "they agree", "spread_eV": 0.14, "spread_as_percent_of_the_mean_size": 15}}, "explaining_quantities": {"about": "These are for the first supercell, and the charges that came out stable, except those whose energy is only an estimate. Each functional relaxes from the last one's structure, and stops once it's predicted to gain under 8 meV more (16 in r²SCAN, after its first step), so distances may be a few hundredths of an Å off its own minimum, or still the last one's. One k-point can split bonds that should be equal, by as much as 6% for a soft centre in a narrow gap, and so a splitting of that size doesn't show a real distortion. A guest's move off its site may be false too. Orbitals are Kohn–Sham ones at the supercell's one k-point, which misses the band edges, and count from that functional's own valence-band top with no correction for the cell's charge, so they aren't transition levels. The nearest atoms needn't all be bonded.", "host_band_edges_on_r²SCAN+rVV10's_structure_with_the_mean_potentials_aligned": {"r²SCAN+rVV10": {"valence_band_top_eV": 0.0, "conduction_band_bottom_eV": 1.07}, "HSE06": {"valence_band_top_eV": -0.29, "conduction_band_bottom_eV": 1.3}}, "host_static_permittivity_in_r²SCAN_principal_values": [9.4, 9.4, 9.9], "r²SCAN+rVV10": {"moments_and_shares": "within VASP's atomic spheres", "by_charge": {"+2": {"nearest_atoms_Å": {"Se": [2.74, 2.76, 2.77, 2.98, 2.99, 3.01], "Cd": [3.09, 3.09, 3.09]}, "largest_move_of_a_host_atom_Å": 0.38, "the_cell's_moment_μB": 0, "highest_filled_orbital": {"eV": -0.26, "percent_on_the_guest": 0}, "lowest_empty_orbital": {"eV": 1.99, "percent_on_the_guest": 1}}}}, "HSE06": {"moments_and_shares": "Hirshfeld's and Voronoi's, in our DFT code", "by_charge": {"+2": {"no_atom_moved_in_this_functional": true, "nearest_atoms_Å": {"Se": [2.74, 2.76, 2.77, 2.98, 2.99, 3.01], "Cd": [3.09, 3.09, 3.09]}, "largest_move_of_a_host_atom_Å": 0.38, "the_cell's_moment_μB": 0, "highest_filled_orbital": {"eV": -0.28, "percent_on_the_guest": 0}, "lowest_empty_orbital": {"eV": 2.51, "percent_on_the_guest": 3}}}}, "DD-RSH-CAM": {"moments_and_shares": "Hirshfeld's and Voronoi's, in our DFT code", "by_charge": {"+2": {"nearest_atoms_Å": {"Se": [2.73, 2.75, 2.76, 2.97, 2.98, 3.0], "Cd": [3.09, 3.1, 3.1]}, "largest_move_of_a_host_atom_Å": 0.39, "the_cell's_moment_μB": 0, "highest_filled_orbital": {"eV": -0.29, "percent_on_the_guest": 0}, "lowest_empty_orbital": {"eV": 3.03, "percent_on_the_guest": 3}}}}}, "structure": {"host": {"relaxed_in": "r²SCAN+rVV10", "relaxed_by": "our DFT code", "cell": {"a": 4.316, "c": 7.043}, "sites": [["Cd", "2b", "1/3", "2/3", 0], ["Se", "2b", "1/3", "2/3", 0.3757]], "starting_structure": "a measured one from the Crystallography Open Database"}, "defect_in_r²SCAN+rVV10": {"supercell_vectors_Å": [[8.633, 0.0, -7.043], [-4.316, 7.476, -7.043], [4.316, 7.476, 7.043]], "the_16_nearest_atoms_from_the_guest_by_charge_Å": {"+2": [["Se", 2.03, 1.15, 1.44], ["Se", -2.04, 1.18, 1.44], ["Se", -0.02, -2.36, 1.45], ["Se", -2.03, -1.17, -1.85], ["Se", 0.03, 2.35, -1.85], ["Se", 2.04, -1.2, -1.85], ["Cd", -2.44, 1.44, -1.24], ["Cd", -0.01, -2.84, -1.22], ["Cd", 2.48, 1.38, -1.23], ["Cd", 0.0, 2.59, 2.49], ["Cd", 2.24, -1.33, 2.5], ["Cd", -2.27, -1.3, 2.49], ["Cd", -4.26, -2.43, -1.04], ["Cd", 0.05, 4.91, -1.04], ["Cd", 4.26, -2.49, -1.04], ["Cd", 0.03, 2.43, -4.54]]}}}, "notes": {"on all the methods": ["Charges from +2 to 0 were calculated, in a supercell of 48 atoms whose images lie 11.1 Å apart. There, at one mean-value k-point, away from Γ, VASP relaxed 20 defect structures with PBEsol, and then, with r²SCAN+rVV10, the best at each charge that the defect held. A relaxation stops, often at its first step in the second functional, once it is predicted to gain under 4 meV more in the first or 8 meV in the second (16 after its first step), and that gain is counted. One that runs out of steps may have up to 50 meV left. The size correction (after Kumagai and Oba) uses a static permittivity of 9.4 to 10.0 by axis. Of the structures in PBEsol, 12 began from random places, at a charge of +2. Where PBEsol left other forms near the best there, the lowest few were relaxed in r²SCAN+rVV10 too. That stage found no clearly lower state that is counted. Since the first supercell's size can decide between close structures, two more of them, at a charge of +2, were relaxed in r²SCAN+rVV10 in a larger one too. No clearly lower state came of that.", "No run was made at a negative charge, since the search stops where PBEsol shows no level of the defect's own for more electrons, so such a state isn't ruled out.", "Only its likeliest places and some random ones were calculated, so a lower one may have been missed.", "A guest that takes a host atom's site, and leaves that atom between the others, can count as this defect too, but the search often misses such forms. The values aren't compared with those of the two as separate defects, which may cost less.", "Only the nearest neighbours are listed, so longer bonds may be left out.", "Every value leaves out spin–orbit coupling, which in r²SCAN+rVV10 narrows the host's gap by 0.12 eV (11%).", "The host was relaxed with its symmetry kept. On a coarser k-mesh that both codes took, VASP's gap with the supercell's PAW files differs from our DFT code's in HSE06 by −0.005 eV (−0.3%), and in DD-RSH-CAM by +0.011 eV (+0.5%).", "DD-RSH-CAM's share of exact exchange comes from the electronic permittivity in r²SCAN, and wasn't made self-consistent. Fitted to the screening in the random-phase approximation on r²SCAN's bands, its inverse range is 1.19 Å⁻¹.", "The search can still miss a lower structure. In 91 settled defects of a random sample, twelve further random starting structures at each charge that they held lowered the least energy at some Fermi level by over 0.1 eV in 11, in r²SCAN's first supercell. The median of those falls was 0.4 eV (17% of the gap), and the largest 1.9 eV. Counting unstable charges too, 27 of 424 states fell by over 0.1 eV. This record's values include no such further random structures.", "To scale any error here, 0.1 eV is 6.3% of this crystal's gap in HSE06. The tests and other runs of ours that the methods' notes cite mostly used earlier builds of the programs."], "on r²SCAN+rVV10": ["Aligned by the mean electrostatic potential, HSE06's valence-band top lies 0.29 eV below r²SCAN+rVV10's, and its conduction-band bottom 0.22 eV above r²SCAN+rVV10's, whose gap is 1.07 eV with the supercell's settings. Unless it is said below, a deep level stays put while those edges move, so its depth changes by that edge's shift.", "With r²SCAN+rVV10, VASP also relaxed the states that are stable or nearly so in a larger supercell, of 96 atoms whose images lie 14.1 Å apart, and corrected them likewise. That changed their energies by +0.10 eV at +2. In that cell they and the perfect crystal were last relaxed with four k-points in place of one, which by itself changed their energies by up to 0.01 eV. The results include those changes, while the structures are the first cell's. Any other charge takes the change of the nearest one that was repeated. Counting from the valence-band top, the first cell alone gave (+2/+1) shallow, about 0.067 eV from the conduction-band bottom by a hydrogen-like model; (+1/0) shallow, about 0.017 eV from the conduction-band bottom by a hydrogen-like model. A still larger cell might move the formation energy by up to as much again, either way.", "The level (+2/+1) is shallow: no deeper state of its electron was found by a search that began in PBEsol, and a hydrogen-like model with a calculated band mass of 0.11 free-electron masses binds it by roughly 0.067 eV. The level (+1/0) is shallow: no deeper state of its electron was found by a search that began in PBEsol, and a hydrogen-like model with a calculated band mass of 0.11 free-electron masses binds it by roughly 0.017 eV.", "At a charge of +2, it has 6 Se at 2.74 to 3.01 Å and 3 Cd at 3.09 Å.", "From its element at 0 K, whatever else that would form, it costs 1.49 eV less.", "With the Fermi level less than 0.55 eV above the valence-band top its energy is below zero, so it would form until it had pushed the Fermi level back.", "The chemical potentials rest on energies at 0 K in r²SCAN+rVV10, by our DFT code, of the elements, the host and any competing phases, each relaxed within its symmetry and searched for lower magnetic states in small cells. Those phases were picked from lists of known and predicted crystals by earlier calculations and learned potentials' estimates, so one may have been missed. Unmeasured cells that seem to be only the host with a little of the guest weren't counted."], "on HSE06": ["Our DFT code then relaxed the perfect cell and two of the defect's structures in HSE06, on the same lattice but without dispersion forces. The perfect cell's atoms hardly moved. The valence-band top and the gap of 1.58 eV are HSE06's by our DFT code for the crystal's own cell, whose atoms were relaxed likewise, but on a k-mesh and with its symmetry kept. That hardly changed the gap.", "At each structure's end our DFT code searched for a lower electronic state, with the net spin free. The atoms were held in that search, so it can miss a state that is lower only once they have moved. For the states that count it found none more than 0.03 eV lower.", "With r²SCAN+rVV10, VASP also relaxed the states that are stable or nearly so in a larger supercell, of 96 atoms whose images lie 14.1 Å apart, and corrected them likewise. That changed their energies by +0.10 eV at +2. In that cell they and the perfect crystal were last relaxed with four k-points in place of one, which by itself changed their energies by up to 0.01 eV. HSE06 wasn't run in that cell, and its energies at those charges are given the same changes. Any other charge takes the change of the nearest one that was repeated.", "As the Fermi level rises through the gap, the defect's charge goes from +2 to +1, then 0. (+2/+1) is shallow: no deeper state of its electron was found, and a hydrogen-like model with a calculated band mass of 0.11 free-electron masses binds it by roughly 0.067 eV. (+1/0) is shallow: no deeper state of its electron was found, and a hydrogen-like model with a calculated band mass of 0.11 free-electron masses binds it by roughly 0.017 eV. No negative state was found to be stable in the gap.", "Counting from the valence-band top, the study from r²SCAN+rVV10's energies, in the same gap, has (+2/+1) shallow, about 0.067 eV from the conduction-band bottom by a hydrogen-like model; (+1/0) shallow, about 0.017 eV from the conduction-band bottom by a hydrogen-like model.", "At a charge of +2, it has 6 Se at 2.74 to 3.01 Å and 3 Cd at 3.09 Å.", "In HSE06 some of the charge is in a band at a charge of +1, so that state is left out.", "The defect's own relaxation in HSE06 gained 0.00 eV at +2.", "These further numbers aren't settled. A state at a charge of +1 isn't counted, since some of the charge is in a band. If it is counted, then by HSE06's own states, at +2 and +1, (+2/+1) lies 0.46 eV inside the conduction band. The energy of so spread an electron depends on the cell. At its one k-point, the perfect crystal's lowest empty level lies 1.09 eV above the conduction-band bottom, and the electron gains up to 0.10 eV by exchange with itself.", "A shallow level's depth isn't the hybrid's own, since the model takes the mass and permittivity that the study in r²SCAN used."], "on DD-RSH-CAM": ["Our DFT code then relaxed the perfect cell and two of the defect's structures in DD-RSH-CAM, on the same lattice but without dispersion forces. The perfect cell's atoms hardly moved. The valence-band top and the gap of 2.10 eV are DD-RSH-CAM's by our DFT code for the crystal's own cell, whose atoms were relaxed likewise, but on a k-mesh and with its symmetry kept. That hardly changed the gap. DD-RSH-CAM's share of exact exchange falls from 100% at short range to 16% at long range, which is the inverse of the crystal's electronic permittivity, and is half way between at 0.4 Å.", "At each structure's end our DFT code searched for a lower electronic state, with the net spin free. The atoms were held in that search, so it can miss a state that is lower only once they have moved. For the states that count it found none more than 0.03 eV lower.", "With r²SCAN+rVV10, VASP also relaxed the states that are stable or nearly so in a larger supercell, of 96 atoms whose images lie 14.1 Å apart, and corrected them likewise. That changed their energies by +0.10 eV at +2. In that cell they and the perfect crystal were last relaxed with four k-points in place of one, which by itself changed their energies by up to 0.01 eV. DD-RSH-CAM wasn't run in that cell, and its energies at those charges are given the same changes. Any other charge takes the change of the nearest one that was repeated.", "As the Fermi level rises through the gap, the defect's charge goes from +2 to +1, then 0. (+2/+1) is shallow: no deeper state of its electron was found, and a hydrogen-like model with a calculated band mass of 0.11 free-electron masses binds it by roughly 0.067 eV. (+1/0) is shallow: no deeper state of its electron was found, and a hydrogen-like model with a calculated band mass of 0.11 free-electron masses binds it by roughly 0.017 eV. No negative state was found to be stable in the gap.", "Counting from the valence-band top, the study from r²SCAN+rVV10's energies, in HSE06's gap of 1.6 eV, has (+2/+1) shallow, about 0.067 eV from the conduction-band bottom by a hydrogen-like model; (+1/0) shallow, about 0.017 eV from the conduction-band bottom by a hydrogen-like model.", "At a charge of +2, it has 6 Se at 2.73 to 3.00 Å and 3 Cd at 3.10 Å.", "In DD-RSH-CAM some of the charge is in a band at a charge of +1, so that state is left out.", "The defect's own relaxation in DD-RSH-CAM gained 0.01 eV at +2.", "These further numbers aren't settled. A state at a charge of +1 isn't counted, since some of the charge is in a band. If it is counted, then by DD-RSH-CAM's own states, at +2 and +1, (+2/+1) lies 0.30 eV inside the conduction band. The energy of so spread an electron depends on the cell. At its one k-point, the perfect crystal's lowest empty level lies 1.10 eV above the conduction-band bottom, and the electron gains up to 0.26 eV by exchange with itself.", "A shallow level's depth isn't the hybrid's own, since the model takes the mass and permittivity that the study in r²SCAN used."]}, "run_times": ["HSE06 single point, with a search for lower states, in our DFT code (48 atoms): 189 s on 8 vCPUs (AMD EPYC).", "HSE06 relaxation, with a search for lower states, in our DFT code, 3 runs (48 to 49 atoms): 92 to 414 s each on 8 vCPUs (AMD EPYC, Intel Xeon).", "HSE06 band edges of the host in our DFT code (4 atoms): 6 s on 16 vCPUs (AMD EPYC).", "HSE06 relaxation of the host's own cell in our DFT code (4 atoms): 55 s on 8 vCPUs (Intel Xeon).", "DD-RSH-CAM single point, with a search for lower states, in our DFT code (48 atoms): 236 s on 8 vCPUs (AMD EPYC).", "DD-RSH-CAM relaxation, with a search for lower states, in our DFT code, 3 runs (48 to 49 atoms): 107 to 496 s each on 8 vCPUs (AMD EPYC, Intel Xeon).", "DD-RSH-CAM band edges of the host in our DFT code (4 atoms): 9 s on 16 vCPUs (AMD EPYC).", "DD-RSH-CAM relaxation of the host's own cell in our DFT code (4 atoms): 51 s on 8 vCPUs (Intel Xeon).", "HSE06 single point of a reference in our DFT code (2 atoms): 17 s on 8 vCPUs (AMD EPYC).", "r²SCAN+rVV10 single point, with a search for lower states, in our DFT code, 2 runs (48 to 49 atoms): 43 to 54 s each on 8 vCPUs (AMD EPYC).", "r²SCAN+rVV10 single point of a reference in our DFT code (2 atoms): 5 s on 8 vCPUs (Intel Xeon)."]}